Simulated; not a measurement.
{"formula": "BaCaI4", "space_group": "P2/m", "property": "effective masses", "method": {"name": "r²SCAN+rVV10 without spin–orbit coupling or phonons, as the bare bands' conductivity masses, averaged over each edge's carriers at 300 K", "program": "The DFT code and BoltzTraP2 26.3.1", "known_error": "In our tests against HSE06 with spin–orbit coupling, r²SCAN's mean masses were 8% off for the electrons of 12 semiconductors and 13% off for the holes of nine, which were mostly too light."}, "notes": ["The layers lie in the bc plane.", "A carrier's mass is the harmonic mean over directions.", "The distance to the next band is the least at one k-point, among the states within 0.1 eV of the edge.", "Spin–orbit coupling on its heavy atoms can change the masses markedly.", "Coordinates of k are in the reciprocal axes of the conventional cell.", "The remaining notes are on the crystal's structure and ground state.", "The gap of a halide in r²SCAN+rVV10 is typically 25 to 35% too narrow, by our tests.", "With spin–orbit coupling a gap in r²SCAN+rVV10 is usually too narrow, so it needn't be nearer the real one than the gap without."], "caution": "Some of these results are doubtful; see the notes after them.", "values": {"electron_mass_mₑ": 0.7, "electron_masses_by_direction_mₑ": {"along b": 0.55, "along c": 0.56, "along a": 1.5}, "electron_mass_within_layers_mₑ": 0.55, "electron_density_of_states_mass_mₑ": 0.94, "effective_density_of_conduction_states_at_300_K_per_cm3": 2.3e+19, "conduction_bottom_at": "zone-boundary point k = (0, 0.5, 0.5)", "distance_to_the_next_conduction_band_eV": 0.32, "hole_mass_mₑ": 0.98, "hole_masses_by_direction_mₑ": {"at 3° from the normal to the bc plane": 0.5, "at 3° from c": 1.9, "along b": 1.9}, "hole_mass_within_layers_mₑ": 1.9, "hole_density_of_states_mass_mₑ": 1.1, "effective_density_of_valence_states_at_300_K_per_cm3": 3.1e+19, "valence_top_at": "Γ", "distance_to_the_next_valence_band_eV": 0.28}, "structure": {"cell": {"a": 6.923, "b": 4.719, "c": 8.372, "beta": 91.04}, "sites": [["Ba", "1a", 0, 0, 0], ["Ca", "1f", 0, 0.5, 0.5], ["I", "2m", 0.2491, 0, 0.3573], ["I", "2n", 0.2681, 0.5, 0.8079]], "relaxed_in": "r²SCAN+rVV10", "starting_structure": "a calculated one from the Alexandria database"}, "ground_state": {"method": "r²SCAN+rVV10", "program": "dft", "energy_above_hull_meV_per_atom": 70, "magnetic_order": "none"}, "notes_on_the_results": {"notes": ["HSE06 puts the conduction bottom at Γ, so the electrons' masses may differ from these.", "The remaining notes are on the crystal's structure and ground state.", "Another structure of this formula, one from the Materials Project in space group P2/c, lies 28 meV per atom below the crystal."]}, "run_times": {"this_property": ["r²SCAN+rVV10 single point with band energies (6 atoms, 48 k-points, bands at 63 k-points): 13 s on 4 vCPUs (Intel Xeon).", "r²SCAN+rVV10 single point with band energies, 5 runs (6 atoms, 48 k-points): from 5 s (bands at 155 k-points) to 11 s (bands at 320 k-points) on 16 vCPUs, summing to 39 s.", "BoltzTraP2, band interpolation and Boltzmann transport (6 atoms, 5 bands, 718 irreducible k-points): 20 s on 4 vCPUs (AMD EPYC).", "Together these used 13 vCPU-minutes."]}}